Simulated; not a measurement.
{"material": "amorphous SiO₂/largely crystalline HfO₂ with an oxide layer of 75% Cs and 25% Pb", "family": "dipole layers between amorphous silica and largely crystalline hafnia", "design": {"dopant": "Cs", "codopant": "Pb", "share": 25}, "added_cations_1e14_per_cm2": {"Cs": 5.44, "Pb": 1.81}, "method": "Learned potentials made this structure. NEP89 quenched the two films, and PET-MAD relaxed them, and then, with every mass set to 25 u, melted the middle of the stack at 5000 K, held it at 3200 K for 4.5 ps, cooled it to 1400 K in 9 ps and then to 100 K, and relaxed it. r²SCAN at 500 eV (PAW, Γ point, dipole correction) then relaxed it for up to 12 steps, towards 0.12 eV/Å. Atoms tagged 0 stayed where the potentials put them, and those tagged 2 moved as one body. The undoped stacks' and crystalline oxides' values were calculated beforehand in the DFT code, with the same PAW files. A threshold shift is the vacuum step of a blank, which is the same stack with a layer of HfO₂, less this stack's.", "check_against_measurements": "This method missed its check: for six elements, differences between mean shifts were 0.32 V off, where 0.25 was allowed and predicting no change gives 0.44. That supports a large change's direction, and not its size. The other quantities are unchecked. No measured shift was compared for Cs. No measured shift was compared for Pb.", "limits": "There is no silicon channel, gate metal or fixed charge, and the layer was put at the interface by hand. The potentials have no explicit long-range electrostatics. PET-MAD's energies favour large dipoles more than r²SCAN's do, so it probably exaggerates differences between layers. The slab's free faces can set its gap. The melt's height is fixed by an assumed volume for each oxide, which the added thickness mostly repeats.", "note": "This is one small glass. Its step scatters from glass to glass by 0.6 to 1.2 V, depending on the layer, so only the mean of many is a prediction. A state's shares are as the DFT code divides it among the atoms, and another division would give other shares.", "zero_of_the_shifts": "The blank only adds HfO₂ to HfO₂, which should shift nothing, yet its vacuum step lies 0.26 ± 0.05 V from that of the stack with no layer, for an unknown cause. So the zero of these shifts is unsure by about that much, and those from the blank were mostly more negative than the measured ones.", "threshold_shift_of_all_cells_V": {"mean": -2.036, "standard_error": 0.105, "cells": 127, "mean_from_the_stack_with_no_layer": -1.767}, "r2SCAN": {"vacuum_step_hafnia_less_silica_eV": 0.471, "slab_gap_eV": 2.94, "highest_filled_state_shares": {"O": 0.82, "Si": 0.0, "Hf": 0.05, "Cs": 0.02, "Pb": 0.1}, "lowest_empty_state_shares": {"O": 0.65, "Si": 0.22, "Hf": 0.0, "Cs": 0.09, "Pb": 0.04}, "threshold_shift_V": -1.268, "largest_force_left_eV_per_angstrom": 0.3, "dopants": {"Cs": {"effective_coordination_number": 4.96, "oxygen_bond_angstrom": 3.035, "share_of_its_oxygens_on_Si": 0.5, "share_of_its_oxygens_on_Hf": 0.5}, "Pb": {"effective_coordination_number": 3.31, "oxygen_bond_angstrom": 2.244, "share_of_its_oxygens_on_Si": 0.0, "share_of_its_oxygens_on_Hf": 1.0}}, "Si_O_Si_bridges": 47, "oxygens_on_one_Si": 2, "O_O_bonds": 0}, "structure_from_the_learned_potentials": {"cell_angstrom": [10.5, 10.5, 30.0], "elements": "O Si O O Si O O O Si O O O Si Si O O Si O O Si Si Si O O O O O O O Si Si O O Si O Si Si O Si O O O O O O O Si O O Si O Si O Si O Si O O O Si O O O Si O O Si Si O O O O O O Hf O O Hf O Hf O Hf O O Hf O O O O O O Hf O O Hf Hf O O Hf O Hf O O O O O O Hf Hf Hf O Hf O Hf Hf O Hf O O O O Hf O O O Hf Hf O O Hf O O O Hf O O Hf O O O Hf O O O Cs O Cs Pb O Cs Cs O Cs O O Cs Pb", "tags": "1110100111100111100000000110110111001101000010001111101001101001000010112221222212112121221121211111221121111122211211221122122112221211122212211111111111111", "positions_angstrom": [[0.346, 8.182, 12.351], [9.713, 9.28, 11.934], [5.969, 6.172, 9.038], [5.727, 4.44, 7.229], [4.065, 8.108, 11.589], [9.86, 3.636, 5.829], [4.069, 10.345, 7.567], [7.49, 7.844, 10.308], [0.623, 1.467, 11.829], [6.898, 3.932, 9.656], [5.591, 7.945, 12.273], [3.89, 1.062, 5.225], [5.192, 7.603, 6.013], [6.142, 1.134, 10.797], [1.152, 4.422, 9.747], [3.27, 5.738, 9.019], [1.585, 5.765, 9.112], [2.062, 2.992, 5.578], [9.553, 6.292, 5.987], [6.739, 4.906, 8.386], [4.602, 10.347, 6.022], [10.162, 10.208, 6.455], [0.714, 2.523, 7.765], [4.682, 3.587, 5.141], [3.867, 2.398, 7.483], [8.241, 8.83, 12.593], [2.205, 1.244, 12.206], [0.279, 1.008, 5.657], [8.944, 2.351, 9.14], [8.492, 8.624, 9.264], [3.622, 2.554, 5.864], [1.278, 7.055, 10.161], [4.812, 1.433, 11.725], [6.934, 8.644, 11.595], [6.201, 0.14, 6.19], [4.479, 6.776, 8.856], [1.261, 6.956, 11.752], [0.524, 1.377, 10.232], [4.22, 1.172, 8.509], [3.199, 0.929, 9.766], [7.399, 4.626, 5.253], [4.439, 8.884, 5.315], [8.222, 4.952, 7.7], [5.248, 6.187, 5.218], [5.67, 1.347, 9.25], [1.017, 6.368, 7.694], [5.783, 4.693, 5.636], [9.318, 7.638, 8.322], [0.74, 5.538, 12.346], [10.037, 4.354, 12.509], [3.555, 9.615, 11.815], [3.426, 0.645, 11.348], [10.24, 0.231, 12.469], [8.778, 4.847, 6.153], [6.484, 10.099, 11.094], [7.301, 9.563, 6.692], [8.658, 9.953, 5.914], [0.304, 2.875, 12.53], [2.883, 7.153, 12.234], [10.303, 7.266, 7.078], [7.39, 2.046, 11.234], [10.142, 0.188, 8.009], [4.367, 7.405, 7.383], [8.167, 3.165, 10.304], [7.586, 9.566, 8.295], [0.325, 8.695, 6.424], [10.347, 1.604, 8.776], [0.586, 2.57, 6.149], [9.022, 4.181, 11.215], [6.732, 8.081, 6.29], [9.469, 9.397, 10.334], [4.307, 7.897, 10.022], [8.743, 9.451, 22.845], [5.243, 6.728, 23.044], [1.744, 8.203, 24.43], [9.07, 7.572, 20.002], [3.485, 1.807, 24.854], [10.49, 0.366, 23.324], [5.236, 4.199, 22.847], [10.49, 5.615, 23.331], [8.868, 2.354, 19.18], [5.246, 8.202, 24.434], [5.265, 5.686, 19.274], [3.512, 2.874, 20.77], [6.991, 0.364, 23.331], [3.399, 7.184, 17.477], [6.989, 1.804, 24.859], [7.036, 5.35, 21.216], [10.493, 9.498, 24.797], [1.741, 6.728, 23.042], [10.35, 7.235, 17.41], [8.797, 3.828, 20.72], [1.74, 1.479, 23.038], [8.254, 10.228, 19.021], [8.737, 2.951, 24.435], [1.952, 9.316, 20.712], [5.219, 0.242, 19.212], [8.73, 5.119, 19.087], [6.988, 1.476, 19.183], [6.941, 2.875, 20.755], [1.738, 2.95, 24.431], [6.996, 9.498, 24.807], [1.724, 5.185, 19.015], [10.335, 0.536, 17.495], [3.493, 7.058, 24.854], [2.001, 10.491, 19.144], [3.439, 5.366, 21.181], [5.23, 4.125, 20.67], [0.104, 1.212, 19.284], [3.302, 6.581, 19.263], [10.49, 1.804, 24.855], [3.491, 5.615, 23.329], [8.742, 6.729, 23.043], [3.466, 1.517, 19.178], [1.702, 3.907, 20.693], [8.74, 1.481, 23.042], [10.481, 6.371, 19.176], [1.417, 7.611, 19.907], [3.495, 9.501, 24.805], [10.494, 7.056, 24.858], [0.032, 2.726, 21.019], [8.518, 9.3, 20.739], [5.248, 9.449, 22.849], [5.241, 1.477, 23.045], [5.22, 2.897, 18.938], [8.744, 8.202, 24.432], [6.99, 5.614, 23.332], [10.498, 5.294, 21.139], [3.784, 8.25, 20.35], [3.49, 0.365, 23.328], [6.981, 4.247, 24.808], [1.747, 9.45, 22.844], [3.501, 0.163, 21.25], [5.237, 2.952, 24.433], [6.701, 8.174, 20.545], [10.466, 10.263, 20.938], [5.245, 9.538, 20.787], [8.732, 4.201, 22.85], [6.995, 7.054, 24.859], [1.738, 4.199, 22.848], [7.187, 6.544, 19.402], [10.483, 4.246, 24.804], [3.486, 4.25, 24.805], [7.001, 0.185, 21.234], [7.318, 6.265, 14.958], [6.844, 1.612, 17.199], [3.478, 4.106, 11.458], [5.203, 2.938, 16.711], [7.253, 7.411, 17.666], [5.292, 9.278, 16.744], [1.775, 5.635, 15.784], [3.639, 1.537, 17.179], [9.262, 2.93, 16.262], [1.627, 2.527, 19.053], [9.316, 4.647, 13.866], [1.842, 9.999, 16.006], [8.952, 9.016, 17.091]]}, "structure_after_r2SCAN": {"cell_angstrom": [10.5, 10.5, 30.0], "elements": "O Si O O Si O O O Si O O O Si Si O O Si O O Si Si Si O O O O O O O Si Si O O Si O Si Si O Si O O O O O O O Si O O Si O Si O Si O Si O O O Si O O O Si O O Si Si O O O O O O Hf O O Hf O Hf O Hf O O Hf O O O O O O Hf O O Hf Hf O O Hf O Hf O O O O O O Hf Hf Hf O Hf O Hf Hf O Hf O O O O Hf O O O Hf Hf O O Hf O O O Hf O O Hf O O O Hf O O O Cs O Cs Pb O Cs Cs O Cs O O Cs Pb", "tags": "1110100111100111100000000110110111001101000010001111101001101001000010112221222212112121221121211111221121111122211211221122122112221211122212211111111111111", "positions_angstrom": [[0.341, 8.232, 12.306], [9.697, 9.316, 11.913], [5.977, 6.18, 9.021], [5.727, 4.44, 7.229], [4.059, 8.125, 11.573], [9.86, 3.636, 5.829], [4.069, 10.345, 7.567], [7.495, 7.842, 10.314], [0.62, 1.498, 11.818], [6.871, 3.898, 9.623], [5.574, 7.949, 12.255], [3.89, 1.062, 5.225], [5.192, 7.603, 6.013], [6.136, 1.128, 10.779], [1.157, 4.423, 9.73], [3.275, 5.734, 9.021], [1.593, 5.775, 9.118], [2.062, 2.992, 5.578], [9.553, 6.292, 5.987], [6.739, 4.906, 8.386], [4.602, 10.347, 6.022], [10.162, 10.208, 6.455], [0.714, 2.523, 7.765], [4.682, 3.587, 5.141], [3.867, 2.398, 7.483], [8.233, 8.897, 12.575], [2.199, 1.271, 12.184], [0.279, 1.008, 5.657], [8.917, 2.319, 9.085], [8.489, 8.622, 9.27], [3.622, 2.554, 5.864], [1.273, 7.066, 10.142], [4.819, 1.462, 11.713], [6.923, 8.644, 11.603], [6.201, 0.14, 6.19], [4.479, 6.776, 8.856], [1.245, 6.99, 11.74], [0.518, 1.383, 10.222], [4.22, 1.172, 8.509], [3.199, 0.941, 9.757], [7.399, 4.626, 5.253], [4.439, 8.884, 5.315], [8.222, 4.952, 7.7], [5.248, 6.187, 5.218], [5.676, 1.34, 9.227], [1.017, 6.368, 7.694], [5.783, 4.693, 5.636], [9.318, 7.638, 8.322], [0.676, 5.576, 12.291], [9.991, 4.386, 12.418], [3.567, 9.641, 11.791], [3.426, 0.671, 11.342], [10.202, 0.28, 12.449], [8.778, 4.847, 6.153], [6.461, 10.092, 11.07], [7.301, 9.563, 6.692], [8.658, 9.953, 5.914], [0.289, 2.916, 12.477], [2.863, 7.186, 12.2], [10.303, 7.266, 7.078], [7.405, 2.027, 11.21], [10.142, 0.188, 8.009], [4.367, 7.405, 7.383], [8.156, 3.146, 10.251], [7.586, 9.566, 8.295], [0.325, 8.695, 6.424], [10.347, 1.604, 8.776], [0.586, 2.57, 6.149], [9.036, 4.183, 11.086], [6.732, 8.081, 6.29], [9.464, 9.424, 10.31], [4.303, 7.91, 10.001], [7.516, 9.866, 22.237], [4.017, 7.144, 22.436], [0.518, 8.618, 23.822], [7.839, 7.995, 19.512], [2.259, 2.222, 24.246], [9.264, 0.781, 22.716], [4.01, 4.614, 22.239], [9.264, 6.03, 22.723], [7.642, 2.795, 18.519], [4.019, 8.617, 23.826], [4.052, 6.12, 18.714], [2.316, 3.299, 20.075], [5.765, 0.78, 22.723], [2.125, 7.371, 16.859], [5.763, 2.219, 24.251], [5.823, 5.755, 20.619], [9.267, 9.913, 24.189], [0.515, 7.143, 22.434], [8.967, 7.661, 16.89], [7.573, 4.25, 20.102], [0.514, 1.894, 22.43], [7.035, 10.63, 18.397], [7.511, 3.366, 23.827], [0.734, 9.79, 20.095], [3.991, 0.668, 18.552], [7.486, 5.582, 18.487], [5.791, 1.892, 18.55], [5.721, 3.294, 20.126], [0.511, 3.365, 23.823], [5.77, 9.913, 24.199], [0.463, 5.622, 18.507], [9.125, 0.91, 16.854], [2.266, 7.473, 24.246], [0.803, 10.945, 18.51], [2.212, 5.776, 20.574], [4.024, 4.535, 20.047], [-1.12, 1.664, 18.598], [2.075, 6.996, 18.708], [9.263, 2.218, 24.247], [2.265, 6.03, 22.721], [7.516, 7.144, 22.435], [2.259, 1.952, 18.48], [0.477, 4.308, 20.102], [7.514, 1.896, 22.434], [9.244, 6.824, 18.66], [0.201, 8.086, 19.279], [2.269, 9.916, 24.197], [9.268, 7.471, 24.25], [-1.189, 3.141, 20.372], [7.301, 9.756, 20.152], [4.022, 9.864, 22.241], [4.015, 1.892, 22.437], [4.071, 3.322, 18.242], [7.518, 8.617, 23.824], [5.764, 6.029, 22.724], [9.254, 5.712, 20.55], [2.567, 8.729, 19.652], [2.264, 0.78, 22.72], [5.754, 4.662, 24.2], [0.521, 9.865, 22.236], [2.281, 0.6, 20.643], [4.011, 3.368, 23.825], [5.476, 8.63, 20.013], [9.248, 10.714, 20.286], [4.014, 10.002, 20.166], [7.505, 4.616, 22.242], [5.768, 7.47, 24.251], [0.511, 4.614, 22.24], [5.949, 7.006, 18.908], [9.256, 4.662, 24.196], [2.26, 4.665, 24.197], [5.775, 0.646, 20.594], [7.135, 5.787, 15.475], [5.68, 1.888, 16.525], [3.394, 4.145, 11.613], [4.12, 3.25, 16.007], [5.972, 7.89, 17.163], [4.01, 9.562, 16.021], [0.807, 4.706, 15.851], [2.403, 2.035, 16.488], [7.912, 1.989, 14.554], [0.411, 2.984, 18.375], [9.181, 4.619, 13.724], [0.514, 9.653, 15.751], [7.576, 9.388, 16.515]]}, "run_times": ["melt and quench of 2 cells with the learned potential PET-MAD, 64 runs (157 atoms): 2,016 to 4,639 s each on 4 vCPUs (AMD EPYC, Intel Xeon).", "r²SCAN relaxation, 127 runs (157 atoms): 111 to 1,214 s each on 16 vCPUs (AMD EPYC, Intel Xeon).", "HSE06 single point, 4 runs (157 atoms): 427 to 659 s each on 16 vCPUs (AMD EPYC)."]}